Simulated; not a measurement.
{"formula": "RbCaIBr2", "space_group": "P4mm", "property": "spin–orbit splittings at the band edges", "method": {"name": "r²SCAN with spin–orbit coupling", "program": "dft", "known_error": "In our tests on 11 semiconductors with no atom heavier than tellurium, r²SCAN's split-off energies were typically 5% under the measured ones (in Carrier and Wei, arXiv:cond-mat/0403409), while its gaps are usually too narrow, and its spin splittings have had only one test against measurement (Sakano et al., arXiv:1205.3005)."}, "notes": ["The bands, and so the gap, were made self-consistent with spin–orbit coupling, with no atom moved.", "The remaining notes are on the crystal's structure and ground state.", "The gap of a halide in r²SCAN+rVV10 is typically 25 to 35% too narrow, by our tests.", "With spin–orbit coupling a gap in r²SCAN+rVV10 is usually too narrow, so it needn't be nearer the real one than the gap without."], "values": {"r²SCAN_gap_without_the_coupling_eV": 4.71, "r²SCAN_gap_with_the_coupling_eV": 4.49, "valence_top_at": "A", "conduction_bottom_at": "Γ", "valence_spin_splitting_meV": 0, "valence_spin_splitting_coefficient_α_eV_Å": "under 0.05", "conduction_spin_splitting_meV": 0, "conduction_spin_splitting_coefficient_α_eV_Å": "under 0.05"}, "structure": {"cell": {"a": 5.627, "c": 6.216}, "sites": [["Rb", "1a", 0, 0, 0], ["Ca", "1b", 0.5, 0.5, 0.4], ["I", "1b", 0.5, 0.5, 0.8943], ["Br", "2c", 0.5, 0, 0.3755]], "relaxed_in": "r²SCAN+rVV10", "starting_structure": "a calculated one, made by putting other elements into a structure from the Materials Project or the Crystallography Open Database and relaxing it with the learned potential PET-OMat"}, "ground_state": {"method": "r²SCAN+rVV10", "program": "dft", "energy_above_hull_meV_per_atom": 46, "magnetic_order": "none"}, "notes_on_the_results": {"notes": ["Without the coupling, the valence edge at A has three levels within 260 meV. With it, the second pair of levels there lies 279 meV lower than the first, and the third 540 meV lower. The closest fit to one threefold level has a split-off energy of 347 meV. That doesn't count as a value, since the fit misses one of the levels by 84 meV.", "Without the coupling, the conduction edge isn't a threefold level that lies clear of the other bands, so it gets no split-off energy.", "Spins at the valence edge: the band's two branches lie within 1 meV of each other. Near A they have no splitting that is linear in k, or one with a coefficient under 0.05 eV Å. The fit gives about 0.017, which is too small to be resolved here.", "Spins at the conduction edge: the band's two branches lie within 1 meV of each other. Near Γ they have no splitting that is linear in k, or one with a coefficient under 0.05 eV Å. The fit gives about 0.018, which is too small to be resolved here."]}, "run_times": {"this_property": ["r²SCAN single point, 2 runs (5 atoms): 8 s (48 k-points) and 14 s (192 k-points) on 4 vCPUs (Intel Xeon).", "r²SCAN single point with band energies, 2 runs (5 atoms, 48 k-points): 11 s (bands at 24 k-points) and 17 s (bands at 40 k-points) on 4 vCPUs (Intel Xeon).", "r²SCAN+SOC single point with band energies (5 atoms, 48 k-points, with a search for the band edges over many further k-points): 24 s on 16 vCPUs (Intel Xeon).", "Together these used 9.7 vCPU-minutes."]}}